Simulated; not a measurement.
{"formula": "CoP2", "space_group": "P2_1/c", "property": "relaxed structure and ground state", "method": {"name": "r²SCAN", "program": "VASP 6.6.1", "in_general": "The crystal is relaxed with density functional theory in VASP, a plane-wave PAW code, using r²SCAN, a meta-GGA functional, with spin. DFT starts from a learned potential's guess (PET-MAD or PET-OMat) where that lies near the starting structure, and from the starting structure too where the guess goes far. A few collinear magnetic orders are tried wherever a moment survives, and the relaxation keeps the starting symmetry unless such an order lowers it. All this is at 0 K, for perfectly ordered crystals, without zero-point energy, spin–orbit coupling, a Hubbard U or long-range dispersion forces. VASP gives the energies, forces and stresses, and our own optimiser moves the atoms and the cell, with the stress corrected for the finite cutoff.", "caveats": ["r²SCAN puts the magnetic metals Cr, Fe and Co too low in energy beside many of their compounds, so one that has been made can seem unstable, most of all where that element is among its competing phases. In our tests, the formation energies of CoSb, Co₂P, Zr₂Co, HfCo₂, FeGe, FeSi and Cr₃Si lay about 0.1 to 0.2 eV per atom above measured ones, but those of Pt's alloys with Cr or Fe (CrPt₃, FePt, FePt₃ and Fe₃Pt) lay about as far below."]}, "notes": ["r²SCAN puts the magnetic metals Cr, Fe and Co too low in energy beside many of their compounds, so one that has been made can seem unstable, most of all where that element is among its competing phases. In our tests, the formation energies of CoSb, Co₂P, Zr₂Co, HfCo₂, FeGe, FeSi and Cr₃Si lay about 0.1 to 0.2 eV per atom above measured ones, but those of Pt's alloys with Cr or Fe (CrPt₃, FePt, FePt₃ and Fe₃Pt) lay about as far below."], "structure": {"cell": {"a": 5.516, "b": 5.522, "c": 5.583, "beta": 114.32}, "sites": [["Co", "4e", 0.2279, 0.0017, 0.2123], ["P", "4e", 0.1607, 0.128, 0.8186], ["P", "4e", 0.3425, 0.6262, 0.1328]], "relaxed_in": "r²SCAN", "starting_structure": "a measured one from the Crystallography Open Database", "before_relaxation": {"space_group": "P2_1/c", "cell": {"a": 5.551, "b": 5.549, "c": 5.614, "beta": 114.71}, "sites": [["Co", "4e", 0.2292, 0.0012, 0.2141], ["P", "4e", 0.1617, 0.1279, 0.818], ["P", "4e", 0.341, 0.6267, 0.1352]]}}, "values": {"volume_Å3_per_atom": 12.92, "density_g_per_cm3": 5.18, "formation_energy_eV_per_atom": -0.512, "cohesive_energy_eV_per_atom": 4.34, "band_gap_eV": 0.56, "least_direct_gap_eV": 0.58, "magnetic_order": "none"}, "measured": ["Measured at an unlisted temperature: a = 5.551 Å, b = 5.549 Å, c = 5.614 Å and β = 114.71° (Jeitschko et al., Journal of Solid State Chemistry 52, 320, 1984; COD 1536136). The relaxed volume is 1.4% smaller. In the measured cell, the relaxed fractional coordinates put every atom within 0.02 Å of its measured place."], "notes_on_the_results": {"notes": ["Relaxed CoP₂: space group P2_1/c, 12 atoms in the primitive cell, 12.92 Å³ per atom, 5.18 g/cm³", "Neighbours: Co has 6 P at 2.19 to 2.28 Å and 1 Co at 2.65 Å [CoP₆ octahedron, angles 80 to 106°]. P1 has 3 Co (1 at 2.19 and 2 at 2.20 Å) and 1 P at 2.22 Å. P2 has 1 P at 2.22 Å and 3 Co (1 at 2.26, 1 at 2.27 and 1 at 2.28 Å).", "Formation energy: −0.512 eV per atom, from ferromagnetic fcc Co (space group Fm-3m, lower in r²SCAN than its usual form) and black P (space group Cmce; measured enthalpies start from red P or else from white P, which lies higher).", "Magnetism: no moments survive from a start with parallel spins.", "Band gap (r²SCAN): 0.56 eV, indirect, from the zone-boundary point k = (0.5, 0, 0) to a point near k = (0.04, 0, 0.21). The least direct gap is 0.58 eV, at the zone-boundary point k = (0.5, 0, 0). Here k is in the reciprocal axes of the conventional cell."]}, "run_times": {"this_calculation": ["The learned potential PET-OMat, first guess at the structure, which DFT may not use (12 atoms): 7 s on 4 vCPUs (Intel Xeon).", "VASP, r²SCAN single point, 2 runs (12 atoms): 3.2 min (36 k-points, spin-polarised, light settings) and 6.7 min (128 k-points) on 4 vCPUs (AMD EPYC).", "The learned potential PET-OMat, finite-difference Hessian to precondition DFT's relaxation (12 atoms): 12 s on 4 vCPUs (Intel Xeon).", "VASP, r²SCAN relaxation (12 atoms, 72 k-points, 4 steps): 4.2 min on 16 vCPUs (Intel Xeon).", "VASP, r²SCAN single point with band energies (12 atoms, 128 k-points, bands at 310 k-points): 8.0 min on 16 vCPUs (AMD EPYC).", "Together these used 3.9 vCPU-hours."]}}